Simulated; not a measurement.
{"formula": "Pb3Bi2S6", "space_group": "C2/m", "property": "refractive index and optical absorption", "method": {"name": "r²SCAN+rVV10 by independent particles, moved to HSE06's gap, without excitons, local fields, phonons or spin–orbit coupling", "program": "dft", "known_error": "In our test on PbTe, whose gap spin–orbit coupling nearly closes, this method falsely made it a solar cell of 28% efficiency."}, "notes": ["If p, d or f levels of Pb and Bi form a band edge, spin–orbit coupling mixes them, which can brighten a weak or forbidden transition, though not one that parity forbids, and can shrink the spread between polarisations.", "The onsets share the error of HSE06's gap. In our tests on 56 compounds of Tl, Pb or Bi, HSE06 without spin–orbit coupling missed the measured gap by 0.5 eV on average, and was usually too wide.", "Coordinates of k are in the reciprocal axes of the conventional cell.", "The remaining notes are on the crystal's structure and ground state.", "The ground state's two gaps alone don't show whether spin–orbit coupling has inverted the bands.", "Without spin–orbit coupling, the gap in r²SCAN+rVV10 of a compound of Pb, Bi or Po can be far wider than the real one, as it is in PbTe and Bi₂Te₃.", "With spin–orbit coupling a gap in r²SCAN+rVV10 is usually too narrow, unless the bands are inverted, so it needn't be nearer the real one than the gap without."], "caution": "Some of these results are doubtful; see the notes after them.", "values": {"refractive_index_at_long_wavelengths": 3.53, "electronic_permittivity": 12.5, "refractive_index_at_589_nm": 4.52, "refractive_index_at_589_nm_by_polarisation": {"nearly perpendicular to the ab plane": 4.06, "at 9° from a": 4.5, "along b": 4.96}, "birefringence_at_long_wavelengths": 0.379, "birefringence_at_589_nm": 0.897, "abbe_number": null, "onset_of_direct_absorption_at_1_per_μm_eV": 1.6, "onset_above_band_gap_eV": 0.59, "onset_of_direct_absorption_at_10_per_μm_eV": 2.12, "direct_absorption_at_589_nm_per_μm": 9.6, "efficiency_of_an_ideal_solar_cell_0.5_μm_thick_by_direct_absorption_percent": 18.6}, "structure": {"cell": {"a": 13.523, "b": 4.074, "c": 20.939, "beta": 92.71}, "sites": [["Pb", "4i", 0.0775, 0, 0.3643], ["Pb", "4i", 0.1742, 0, 0.7639], ["Pb", "4i", 0.3643, 0, 0.0456], ["Bi", "4i", 0.0959, 0, 0.1352], ["Bi", "4i", 0.3589, 0, 0.4506], ["S", "2a", 0, 0, 0], ["S", "2c", 0, 0, 0.5], ["S", "4i", 0.1829, 0, 0.2504], ["S", "4i", 0.266, 0, 0.8977], ["S", "4i", 0.2697, 0, 0.5822], ["S", "4i", 0.4356, 0, 0.3358], ["S", "4i", 0.464, 0, 0.1637]], "relaxed_in": "r²SCAN+rVV10", "starting_structure": "a calculated one from the Materials Project"}, "ground_state": {"method": "r²SCAN+rVV10", "program": "dft", "energy_above_hull_meV_per_atom": 4, "magnetic_order": "none"}, "notes_on_the_results": {"notes": ["Spin–orbit coupling takes much of HSE06's gap, so this spectrum, which lacks it, may be far from the real one.", "Every transition is moved up by 0.25 eV, which makes the least direct gap 1.01 eV, as in HSE06. That is also its band gap.", "The transition across r²SCAN+rVV10's least direct gap, at the zone-boundary point k = (1, 0, 0), is weak: its Kane energy 2|p|²/m is 0.26 eV, as a mean over polarisations. The first transition at that point whose mean Kane energy is 1 eV or more lies 0.61 eV higher.", "Direct absorption that is under 1 per μm, but can still matter in a thick piece, begins at the least direct gap of 1.01 eV.", "Some polarisation reaches 1 per μm at 1.43 eV, and at 1.83 eV all of them do, a spread of 0.40 eV. The first polarisation lies at 25° from a and the last at 13° from c, 49° apart. In between, the strongest absorption falls back to 1.6 per μm, at 1.56 eV.", "Up to 8 eV, the mean ε₂, smoothed, has a peak of 26 at 3.4 eV.", "Light of 589 nm lies above the direct gap, so the index there is the real part of a complex one, which we haven't tested and which can change fast with the wavelength. The mean index rises by 0.5288 from 656 to 486 nm, for an Abbe number of 6.7, which doesn't count, since the crystal absorbs at or near those wavelengths.", "Sunlight (AM1.5G) offers 47.7 mA/cm² above the band gap of 1.01 eV, of which a film 500 nm thick on a mirror, with no reflection at its front, absorbs 28.6. With only the radiative loss of a perfect absorber with that gap, a film's efficiency would be 18.6%.", "Spin–orbit coupling, which is left out, narrows the least direct gap by 0.54 eV, and may move the onsets by as much. The absorption at 589 nm could then be much stronger. A solar cell's efficiency could be far from this one.", "Spin–orbit coupling may invert these bands, which would make this spectrum's edge false."]}, "run_times": {"this_property": ["HSE06 single point with band energies (22 atoms, 20 k-points, bands at 5 k-points): 73 s on 32 vCPUs (AMD EPYC).", "r²SCAN+rVV10 single point with independent-particle optics, 2 runs (22 atoms, 80 k-points): 31 s (1 k-point for the optics, 34 empty bands) and 21 min (104 empty bands) on 16 vCPUs (AMD EPYC).", "Together these used 6.4 vCPU-hours."]}}